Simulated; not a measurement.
{"formula": "C2H6P2S6", "space_group": "P2_1/c", "property": "electric field gradients and quadrupole couplings", "method": {"name": "r²SCAN+rVV10", "program": "dft", "known_error": "In our tests on 74 crystals, 83 quadrupole couplings of various elements lay typically 10% from the measured ones, and within 25% four times in five, though small ones can be far off."}, "notes": ["The gradients are for atoms at rest. Vzz is the tensor's principal value of largest size. A coupling is the size of eQVzz/h, for the isotope's tabulated quadrupole moment Q (Stone, IAEA, INDC(NDS)-0833, 2021). A site's number counts its element's sites in the structure's order.", "Our tests had no ²H. Where water or a CH₃, NH₃ or NH₄ group turns, a measured coupling is an average, and can be far smaller.", "The remaining notes are on the crystal's structure and ground state.", "In a crystal of molecules, the gap in r²SCAN+rVV10 was typically 35 to 45% narrower than by G₀W₀ in our tests."], "structure": {"cell": {"a": 8.619, "b": 8.121, "c": 7.65, "beta": 110.29}, "sites": [["C", "4e", 0.2036, 0.2299, 0.3821], ["H", "4e", 0.1111, 0.1574, 0.4156], ["H", "4e", 0.3216, 0.2215, 0.4969], ["H", "4e", 0.2161, 0.1852, 0.2535], ["P", "4e", 0.3389, 0.5826, 0.4368], ["S", "4e", 0.1278, 0.0601, 0.8544], ["S", "4e", 0.2668, 0.6901, 0.9096], ["S", "4e", 0.4997, -0.0003, 0.2027]], "relaxed_in": "r²SCAN+rVV10", "starting_structure": "a calculated one from the Materials Project"}, "values": {"sites": {"C": {"Vzz_1e21_V_per_m2": 3.1, "asymmetry": 0.03}, "H1": {"Vzz_1e21_V_per_m2": 2.75, "asymmetry": 0.04, "isotope": "2H", "quadrupole_coupling_size_MHz": 0.19, "highest_NQR_line_MHz": 0.145}, "H2": {"Vzz_1e21_V_per_m2": 2.73, "asymmetry": 0.04, "isotope": "2H", "quadrupole_coupling_size_MHz": 0.189, "highest_NQR_line_MHz": 0.143}, "H3": {"Vzz_1e21_V_per_m2": 2.81, "asymmetry": 0.04, "isotope": "2H", "quadrupole_coupling_size_MHz": 0.194, "highest_NQR_line_MHz": 0.148}, "P": {"Vzz_1e21_V_per_m2": -4.12, "asymmetry": 0.28}, "S1": {"Vzz_1e21_V_per_m2": -21.9, "asymmetry": 0.74, "Vzz_axis": "along c", "isotope": "33S", "quadrupole_coupling_size_MHz": 36.8, "highest_NQR_line_MHz": 20.0}, "S2": {"Vzz_1e21_V_per_m2": 18.6, "asymmetry": 0.12, "Vzz_axis": "towards a neighbouring P", "isotope": "33S", "quadrupole_coupling_size_MHz": 31.1, "highest_NQR_line_MHz": 15.6}, "S3": {"Vzz_1e21_V_per_m2": -19.8, "asymmetry": 0.73, "Vzz_axis": "at 90° to its shortest bond (to P)", "isotope": "33S", "quadrupole_coupling_size_MHz": 33.2, "highest_NQR_line_MHz": 18.0}}}, "ground_state": {"method": "r²SCAN+rVV10", "program": "dft", "energy_above_hull_meV_per_atom": 13, "magnetic_order": "none"}, "notes_on_the_results": {"notes": ["By Löwdin's projections, S1's p orbital along the axis of Vzz holds 1.82 electrons, and the two across it 1.19 each on average; S2's p orbital along the axis of Vzz holds 1.15 electrons, and the two across it 1.72 each on average; S3's p orbital along the axis of Vzz holds 1.81 electrons, and the two across it 1.27 each on average. These counts move charge from anions to cations, so they compare only between sites with like neighbours, and to about 0.03 electron. In our tests such counts followed large changes of a gradient, but not always those of about 10%."]}, "run_times": {"this_property": ["r²SCAN+rVV10 single point with electric field gradients (32 atoms, 72 k-points): 11 s on 16 vCPUs (AMD EPYC).", "r²SCAN+rVV10 single point (32 atoms, 72 k-points): 14 s on 16 vCPUs (AMD EPYC).", "Together these used 6.7 vCPU-minutes."]}}